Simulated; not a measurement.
{"material": "MoIr on 4H-SiC(0001)", "family": "contacts to silicon carbide", "design": {"semiconductor": "4H-SiC", "face": "(0001)", "contact": "MoIr"}, "name": "MoIr on 4H-SiC(0001)", "semiconductor": "4H-SiC", "semiconductor_face": "(0001)", "contact": "MoIr", "contact_structure": "relaxed from COD 1523679", "contact_space_group": "Pmma", "spin": "none, so any magnetic order is left out", "terminating_element": null, "segregated_element": null, "method": "Periodic cells of alternating semiconductor and contact, each with two interfaces and its own orientation of the contact, which takes the strain. The learned potential PET-MAD chose each cell's endings and arrangement. Our DFT code then relaxed all but the semiconductor's middle in r²SCAN (PAW, 480 eV). A barrier joins r²SCAN's Fermi level to the bulk's HSE06 band edges through the electrostatic potential in that middle, with spin–orbit coupling in the valence edge. It is the named face's, and the interface energy is the mean of that face's and the opposite one's. The interface energy is against the bulk semiconductor and the strained contact, whose strain energy is the learned potential's, at the chemical potentials given, which are in the middle of any range that is left free, and against the pure element for any added atoms. That with no reservoir has each cell at the potentials that favour it least, of those that the two crystals allow. A relaxation has settled once its forces are under 0.12 eV/Å and the next step promises under 0.03 eV, or once they are under 0.35 eV/Å and two steps have gained under 0.03 eV.", "check_against_measurements": {"summary": "This method failed its comparison with measurements on such contacts. Against 8 published barriers of cleanly laid or reacted contacts on bare 6H-SiC, it was 0.39 eV off (root mean square), and 0.18 eV too high on average. Seven more, on oxygen-covered 3C-SiC, were 0.71 eV too low. Over all 15, the difference between two contacts was 0.51 eV off, which is worse than the 0.41 eV of predicting none, and had the right sign in only 12 of 23 pairs that differ by 0.2 eV or more. Most compounds, and interface energies, are unchecked. The calculated gaps are 0.11 to 0.14 eV under the measured ones in Hara's thesis (Kyoto University). So these values are this method's, and aren't known to be a real contact's.", "properties": {}}, "notes": ["on this polar face the barrier is rough, as the potential's slope in the semiconductor's middle is followed in a straight line to the face", "every interface is clean and at 0 K; the search lets the outer 3 to 4 Å of each crystal mix, which for a reactive metal can take up most or all of the contact, as that may be only 11 Å thick", "the search is short and can miss the lowest arrangement, and the barriers have no image lowering or band bending", "the k-mesh is shifted to leave out the zone's centre, so states at a band's very edge aren't sampled; a negative barrier means that the Fermi level lies in the band, and its size is rough", "VASP supplied the band edges' small steps from the k-mesh to the true extrema, and the spin–orbit shift", "the search could add or remove outer atoms, so the element that meets the contact needn't be the one that usually ends this face"], "electron_barrier_eV": 1.38, "hole_barrier_eV": 1.75, "hse06_band_gap_eV": 3.14, "interface_energy_J_per_m2": 1.62, "interface_energy_with_no_reservoir_J_per_m2": 2.23, "values_are": "means over the cells", "cells_without_a_result": 0, "barrier_standard_error_eV": 0.19, "barrier_standard_error_is": "from these cells' scatter", "chemical_potentials_against_the_elements_eV": {"Si": -0.36, "C": -0.36, "Mo": -0.34, "Ir": -0.34}, "cells": [{"contact_face": "(001)", "contact_strains_percent": [4.1, -3.5], "area_angstrom2": 24.6, "formula": "C24Ir14Mo14Si27", "electron_barrier_eV": 1.07, "hole_barrier_eV": 2.06, "interface_energy_J_per_m2": 1.78, "rough_electron_barrier_at_the_opposite_face_eV": 1.01, "k_mesh": [6, 6, 1], "largest_force_eV_per_angstrom": 0.06, "relaxation_settled": true, "thickest_mixed_layer_angstrom": 0.0, "contact_atoms": 28, "contact_atoms_over_3.6_angstrom_from_the_semiconductors": 20, "structure_from_the_learned_potential": {"lattice_angstrom": [[0.0, 5.327, 0.0], [-4.614, -2.664, 0.0], [0.635, -2.308, 38.906]], "species": ["Ir", "Ir", "Mo", "Mo", "Mo", "Mo", "Ir", "Ir", "Si", "Si", "Si", "C", "C", "C", "Si", "Si", "Si", "C", "C", "C", "Si", "Si", "Si", "C", "C", "C", "Si", "Si", "Si", "C", "C", "C", "Si", "Si", "Si", "C", "C", "C", "Si", "Si", "Si", "C", "C", "C", "Si", "Si", "Si", "C", "C", "C", "Si", "Si", "Si", "C", "C", "C", "Si", "Si", "Si", "Mo", "Mo", "Ir", "Ir", "Ir", "Ir", "Mo", "Mo", "Mo", "Mo", "Ir", "Ir", "Ir", "Ir", "Mo", "Mo", "Mo", "Mo", "Ir", "Ir"], "cartesian_positions_angstrom": [[-0.007, 3.547, -14.578], [-2.31, 2.219, -14.533], [-4.614, -1.776, -13.792], [-2.31, -0.442, -13.792], [-3.495, 1.531, -12.213], [-1.074, 2.926, -12.199], [-3.335, -1.27, -11.284], [-1.226, 0.404, -11.282], [-2.754, 1.961, -9.865], [-1.503, 4.122, -9.682], [-0.255, 1.96, -9.681], [-3.067, 1.779, -7.938], [-1.537, 4.428, -7.84], [-0.008, 1.78, -7.839], [-3.082, 3.543, -7.242], [-4.599, 0.895, -7.241], [-1.547, 0.884, -7.242], [-1.545, 0.888, -5.354], [-3.079, -1.783, -5.354], [-4.604, 0.893, -5.354], [-4.615, -0.888, -4.723], [-1.538, 4.438, -4.723], [-3.075, 1.776, -4.712], [-4.614, -0.888, -2.836], [-1.538, 4.44, -2.836], [-3.076, 1.776, -2.836], [-3.076, 0.0, -2.205], [0.0, 0.0, -2.205], [-1.538, 2.664, -2.205], [-3.076, 0.0, -0.312], [0.0, 0.0, -0.312], [-1.538, 2.664, -0.312], [-4.614, -0.888, 0.312], [-1.538, 4.44, 0.312], [-3.076, 1.776, 0.312], [-4.614, -0.888, 2.199], [-1.538, 4.44, 2.199], [-3.076, 1.776, 2.199], [-1.538, 0.888, 2.83], [-3.076, -1.776, 2.83], [-4.614, 0.888, 2.83], [-1.536, 0.891, 4.728], [-3.072, -1.775, 4.729], [-4.614, 0.888, 4.728], [-4.608, -0.889, 5.348], [-1.536, 4.446, 5.349], [-3.079, 1.775, 5.344], [-3.086, 1.773, 7.239], [-1.539, -0.878, 7.247], [-4.606, -0.892, 7.246], [-1.546, 2.66, 7.83], [-4.609, 2.663, 7.886], [-3.076, 0.009, 7.885], [-1.547, 2.659, 9.69], [-4.588, 2.658, 9.819], [-3.069, 0.028, 9.818], [-0.032, 1.823, 10.321], [-1.514, 4.389, 10.318], [-3.01, 1.814, 10.532], [-2.884, -0.601, 12.328], [-0.42, 0.458, 12.325], [-2.799, 1.931, 12.924], [-0.55, 3.227, 13.05], [-3.962, -1.429, 14.645], [-1.675, -0.063, 14.646], [-3.977, 1.246, 15.399], [-1.67, 2.579, 15.427], [-0.511, 0.582, 17.1], [-2.82, -0.746, 17.1], [-2.821, 1.915, 17.847], [-0.512, 3.248, 17.832], [-3.974, -1.415, 19.509], [-1.666, -0.084, 19.507], [-3.974, 1.247, 20.26], [-1.664, 2.581, 20.258], [-0.513, 0.581, 21.919], [-2.815, -0.749, 21.919], [-2.814, 1.905, 22.683], [-0.517, 3.254, 22.685]]}, "structure_relaxed_in_r2scan": {"lattice_angstrom": [[0.0, 5.327, 0.0], [-4.614, -2.664, 0.0], [0.609, -2.322, 38.841]], "species": ["Ir", "Ir", "Mo", "Mo", "Mo", "Mo", "Ir", "Ir", "Si", "Si", "Si", "C", "C", "C", "Si", "Si", "Si", "C", "C", "C", "Si", "Si", "Si", "C", "C", "C", "Si", "Si", "Si", "C", "C", "C", "Si", "Si", "Si", "C", "C", "C", "Si", "Si", "Si", "C", "C", "C", "Si", "Si", "Si", "C", "C", "C", "Si", "Si", "Si", "C", "C", "C", "Si", "Si", "Si", "Mo", "Mo", "Ir", "Ir", "Ir", "Ir", "Mo", "Mo", "Mo", "Mo", "Ir", "Ir", "Ir", "Ir", "Mo", "Mo", "Mo", "Mo", "Ir", "Ir"], "cartesian_positions_angstrom": [[0.042, 3.577, -14.55], [-2.263, 2.249, -14.508], [-4.599, -1.732, -13.768], [-2.266, -0.446, -13.77], [-3.41, 1.578, -12.262], [-1.005, 2.972, -12.164], [-3.306, -1.274, -11.259], [-1.221, 0.439, -11.251], [-2.761, 1.959, -9.882], [-1.485, 4.143, -9.678], [-0.228, 1.968, -9.679], [-3.076, 1.776, -7.951], [-1.543, 4.422, -7.83], [-0.017, 1.779, -7.83], [-3.088, 3.538, -7.25], [-4.607, 0.891, -7.237], [-1.555, 0.883, -7.25], [-1.552, 0.886, -5.353], [-3.084, -1.787, -5.352], [-4.608, 0.891, -5.346], [-4.619, -0.892, -4.728], [-1.544, 4.436, -4.728], [-3.08, 1.774, -4.716], [-4.614, -0.888, -2.836], [-1.538, 4.44, -2.836], [-3.076, 1.776, -2.836], [-3.076, 0.0, -2.205], [0.0, 0.0, -2.205], [-1.538, 2.664, -2.205], [-3.076, 0.0, -0.312], [0.0, 0.0, -0.312], [-1.538, 2.664, -0.312], [-4.614, -0.888, 0.312], [-1.538, 4.44, 0.312], [-3.076, 1.776, 0.312], [-4.614, -0.888, 2.199], [-1.538, 4.44, 2.199], [-3.076, 1.776, 2.199], [-1.538, 0.888, 2.83], [-3.076, -1.776, 2.83], [-4.614, 0.888, 2.83], [-1.537, 0.892, 4.724], [-3.073, -1.776, 4.725], [-4.616, 0.887, 4.725], [-4.608, -0.89, 5.349], [-1.537, 4.447, 5.35], [-3.081, 1.774, 5.345], [-3.083, 1.773, 7.234], [-1.538, -0.876, 7.241], [-4.604, -0.892, 7.241], [-1.542, 2.662, 7.83], [-4.607, 2.662, 7.887], [-3.076, 0.009, 7.886], [-1.543, 2.662, 9.678], [-4.585, 2.654, 9.81], [-3.071, 0.032, 9.809], [-0.039, 1.83, 10.342], [-1.513, 4.382, 10.338], [-3.001, 1.819, 10.544], [-2.858, -0.644, 12.381], [-0.441, 0.501, 12.376], [-2.815, 1.917, 12.946], [-0.546, 3.229, 13.085], [-3.967, -1.43, 14.672], [-1.674, -0.072, 14.672], [-3.979, 1.239, 15.425], [-1.669, 2.584, 15.445], [-0.508, 0.577, 17.1], [-2.823, -0.743, 17.101], [-2.82, 1.917, 17.831], [-0.512, 3.244, 17.822], [-3.969, -1.419, 19.511], [-1.67, -0.077, 19.505], [-3.977, 1.25, 20.249], [-1.67, 2.58, 20.247], [-0.502, 0.587, 21.894], [-2.8, -0.748, 21.893], [-2.809, 1.906, 22.643], [-0.513, 3.254, 22.642]]}}, {"contact_face": "(100)", "contact_strains_percent": [-3.5, -4.2], "area_angstrom2": 24.6, "formula": "C24Ir14Mo12Si29", "electron_barrier_eV": 1.17, "hole_barrier_eV": 1.97, "interface_energy_J_per_m2": 1.39, "rough_electron_barrier_at_the_opposite_face_eV": 1.27, "k_mesh": [6, 6, 1], "largest_force_eV_per_angstrom": 0.067, "relaxation_settled": true, "thickest_mixed_layer_angstrom": 0.8, "contact_atoms": 26, "contact_atoms_over_3.6_angstrom_from_the_semiconductors": 12, "structure_from_the_learned_potential": {"lattice_angstrom": [[0.0, 5.327, 0.0], [-4.614, -2.664, 0.0], [-1.357, -2.232, 37.974]], "species": ["Mo", "Mo", "Ir", "Ir", "Si", "Mo", "Ir", "Ir", "Si", "Si", "Si", "C", "C", "C", "Si", "Si", "Si", "C", "C", "C", "Si", "Si", "Si", "C", "C", "C", "Si", "Si", "Si", "C", "C", "C", "Si", "Si", "Si", "C", "C", "C", "Si", "Si", "Si", "C", "C", "C", "Si", "Si", "Si", "C", "C", "C", "Si", "Si", "Si", "C", "C", "C", "Si", "Si", "Si", "Mo", "Ir", "Ir", "Si", "Ir", "Ir", "Mo", "Mo", "Ir", "Ir", "Mo", "Mo", "Mo", "Mo", "Ir", "Ir", "Ir", "Ir", "Mo", "Mo"], "cartesian_positions_angstrom": [[-2.246, 2.217, -14.044], [-2.164, -0.421, -13.994], [-4.576, -1.742, -13.928], [-4.503, 0.914, -13.755], [-3.147, -1.766, -12.062], [-1.058, 2.371, -11.675], [-3.036, 0.432, -11.309], [-0.366, 5.047, -11.265], [-4.364, -1.036, -9.752], [-3.01, 2.126, -9.739], [-1.833, 4.231, -9.724], [-4.6, -0.898, -7.876], [-3.074, 1.794, -7.876], [-1.559, 4.426, -7.867], [-4.614, 0.889, -7.271], [-1.541, 0.885, -7.267], [-3.078, 3.549, -7.187], [-1.536, 0.888, -5.368], [-3.077, -1.776, -5.324], [-4.612, 0.886, -5.369], [-4.618, -0.886, -4.718], [-1.533, 4.441, -4.72], [-3.075, 1.77, -4.719], [-4.614, -0.888, -2.836], [-1.538, 4.44, -2.836], [-3.076, 1.776, -2.836], [-3.076, 0.0, -2.205], [0.0, 0.0, -2.205], [-1.538, 2.664, -2.205], [-3.076, 0.0, -0.312], [0.0, 0.0, -0.312], [-1.538, 2.664, -0.312], [-4.614, -0.888, 0.312], [-1.538, 4.44, 0.312], [-3.076, 1.776, 0.312], [-4.614, -0.888, 2.199], [-1.538, 4.44, 2.199], [-3.076, 1.776, 2.199], [-1.538, 0.888, 2.83], [-3.076, -1.776, 2.83], [-4.614, 0.888, 2.83], [-1.539, 0.887, 4.728], [-3.079, -1.773, 4.727], [-4.611, 0.891, 4.727], [-4.62, -0.883, 5.349], [-1.538, 4.434, 5.349], [-3.07, 1.781, 5.348], [-3.066, 1.786, 7.24], [-0.008, 1.784, 7.242], [-1.536, 4.428, 7.245], [-4.61, 2.668, 7.848], [-3.077, 0.007, 7.845], [-1.537, 2.658, 7.913], [-3.073, 0.009, 9.714], [-4.616, 2.665, 9.719], [-1.539, 2.642, 9.855], [-1.541, -0.848, 10.329], [-3.154, 1.741, 10.443], [-4.528, -0.925, 10.436], [-1.552, 2.881, 12.273], [-4.091, -1.361, 12.801], [-3.621, 1.302, 12.861], [-1.553, 0.002, 12.836], [-1.192, 3.999, 14.832], [-1.314, 1.376, 14.854], [-3.543, 2.701, 15.126], [-3.542, -0.062, 15.122], [-4.332, -1.329, 17.291], [-4.318, 1.332, 17.268], [-1.986, 2.681, 17.228], [-1.982, 0.007, 17.213], [-3.59, 0.005, 19.525], [-3.586, 2.667, 19.509], [-1.307, 1.341, 19.516], [-1.303, 4.006, 19.536], [-4.324, -1.339, 21.77], [-4.317, 1.345, 21.791], [-1.993, 2.67, 21.799], [-2.002, 0.013, 21.813]]}, "structure_relaxed_in_r2scan": {"lattice_angstrom": [[0.0, 5.327, 0.0], [-4.614, -2.664, 0.0], [-1.27, -2.265, 37.989]], "species": ["Mo", "Mo", "Ir", "Ir", "Si", "Mo", "Ir", "Ir", "Si", "Si", "Si", "C", "C", "C", "Si", "Si", "Si", "C", "C", "C", "Si", "Si", "Si", "C", "C", "C", "Si", "Si", "Si", "C", "C", "C", "Si", "Si", "Si", "C", "C", "C", "Si", "Si", "Si", "C", "C", "C", "Si", "Si", "Si", "C", "C", "C", "Si", "Si", "Si", "C", "C", "C", "Si", "Si", "Si", "Mo", "Ir", "Ir", "Si", "Ir", "Ir", "Mo", "Mo", "Ir", "Ir", "Mo", "Mo", "Mo", "Mo", "Ir", "Ir", "Ir", "Ir", "Mo", "Mo"], "cartesian_positions_angstrom": [[-2.233, 2.255, -14.049], [-2.194, -0.378, -14.022], [-4.589, -1.735, -13.971], [-4.531, 0.947, -13.726], [-3.131, -1.763, -12.065], [-1.047, 2.357, -11.626], [-3.018, 0.443, -11.325], [-0.37, 5.044, -11.278], [-4.312, -1.051, -9.729], [-3.04, 2.138, -9.742], [-1.84, 4.216, -9.73], [-4.6, -0.898, -7.865], [-3.074, 1.79, -7.875], [-1.553, 4.424, -7.868], [-4.612, 0.887, -7.271], [-1.539, 0.883, -7.274], [-3.075, 3.547, -7.19], [-1.536, 0.885, -5.365], [-3.074, -1.779, -5.32], [-4.611, 0.886, -5.363], [-4.617, -0.888, -4.725], [-1.532, 4.44, -4.725], [-3.074, 1.768, -4.724], [-4.614, -0.888, -2.836], [-1.538, 4.44, -2.836], [-3.076, 1.776, -2.836], [-3.076, 0.0, -2.205], [0.0, 0.0, -2.205], [-1.538, 2.664, -2.205], [-3.076, 0.0, -0.312], [0.0, 0.0, -0.312], [-1.538, 2.664, -0.312], [-4.614, -0.888, 0.312], [-1.538, 4.44, 0.312], [-3.076, 1.776, 0.312], [-4.614, -0.888, 2.199], [-1.538, 4.44, 2.199], [-3.076, 1.776, 2.199], [-1.538, 0.888, 2.83], [-3.076, -1.776, 2.83], [-4.614, 0.888, 2.83], [-1.548, 0.887, 4.726], [-3.09, -1.772, 4.724], [-4.621, 0.892, 4.726], [-4.632, -0.882, 5.349], [-1.551, 4.434, 5.348], [-3.081, 1.783, 5.349], [-3.089, 1.787, 7.242], [-0.03, 1.784, 7.241], [-1.562, 4.429, 7.238], [-4.64, 2.666, 7.848], [-3.1, 0.007, 7.849], [-1.56, 2.663, 7.911], [-3.113, 0.004, 9.711], [-4.663, 2.656, 9.711], [-1.576, 2.64, 9.898], [-1.586, -0.833, 10.346], [-3.21, 1.729, 10.458], [-4.562, -0.939, 10.446], [-1.64, 2.929, 12.335], [-4.128, -1.381, 12.733], [-3.687, 1.282, 12.811], [-1.592, 0.062, 12.852], [-1.135, 3.991, 14.816], [-1.216, 1.369, 14.9], [-3.484, 2.681, 15.083], [-3.476, -0.064, 15.092], [-4.247, -1.331, 17.268], [-4.25, 1.335, 17.243], [-1.917, 2.67, 17.225], [-1.916, 0.008, 17.206], [-3.521, 0.007, 19.516], [-3.522, 2.668, 19.504], [-1.232, 1.336, 19.504], [-1.229, 4.0, 19.533], [-4.263, -1.336, 21.787], [-4.242, 1.343, 21.791], [-1.933, 2.667, 21.77], [-1.929, 0.007, 21.8]]}}, {"contact_face": "(011)", "contact_strains_percent": [4.1, -4.0], "area_angstrom2": 49.2, "formula": "C48Ir25Mo23Si54", "electron_barrier_eV": 1.37, "hole_barrier_eV": 1.76, "interface_energy_J_per_m2": 1.77, "rough_electron_barrier_at_the_opposite_face_eV": 1.53, "k_mesh": [6, 4, 1], "largest_force_eV_per_angstrom": 0.059, "relaxation_settled": true, "thickest_mixed_layer_angstrom": 0.0, "contact_atoms": 48, "contact_atoms_over_3.6_angstrom_from_the_semiconductors": 32, "structure_from_the_learned_potential": {"lattice_angstrom": [[0.0, 5.327, 0.0], [-9.227, 0.0, 0.0], [-3.437, -0.792, 36.521]], "species": ["Mo", "Ir", "Mo", "Ir", "Mo", "Mo", "Ir", "Ir", "Ir", "Ir", "Mo", "Mo", "Mo", "Mo", "Ir", "Ir", "Si", "Si", "Si", "Si", "Si", "Si", "C", "C", "C", "C", "C", "C", "Si", "Si", "Si", "Si", "Si", "Si", "C", "C", "C", "C", "C", "C", "Si", "Si", "Si", "Si", "Si", "Si", "C", "C", "C", "C", "C", "C", "Si", "Si", "Si", "Si", "Si", "Si", "C", "C", "C", "C", "C", "C", "Si", "Si", "Si", "Si", "Si", "Si", "C", "C", "C", "C", "C", "C", "Si", "Si", "Si", "Si", "Si", "Si", "C", "C", "C", "C", "C", "C", "Si", "Si", "Si", "Si", "Si", "Si", "C", "C", "C", "C", "C", "C", "Si", "Si", "Si", "Si", "Si", "Si", "C", "C", "C", "C", "C", "C", "Si", "Si", "Si", "Si", "Si", "Si", "Mo", "Ir", "Ir", "Ir", "Ir", "Mo", "Ir", "Mo", "Mo", "Mo", "Ir", "Ir", "Ir", "Ir", "Mo", "Mo", "Mo", "Mo", "Ir", "Ir", "Mo", "Mo", "Ir", "Ir", "Mo", "Mo", "Ir", "Ir", "Mo", "Mo", "Ir", "Ir"], "cartesian_positions_angstrom": [[-4.612, 0.884, -14.603], [-0.004, 3.529, -14.635], [-9.226, 0.866, -14.57], [-4.615, 3.531, -14.579], [-6.926, 4.818, -13.767], [-2.306, 4.818, -13.766], [-6.914, 2.175, -13.735], [-2.317, 2.173, -13.735], [-0.0, 4.734, -12.247], [-4.612, 4.848, -12.224], [-4.616, 2.08, -12.23], [-0.002, 2.174, -12.242], [-7.084, 0.775, -11.421], [-2.144, 0.772, -11.419], [-6.754, 3.462, -11.263], [-2.472, 3.46, -11.261], [-4.61, 4.145, -9.966], [-9.223, 1.312, -9.855], [-5.846, 1.882, -9.67], [-3.384, 1.88, -9.668], [-1.181, 4.512, -9.658], [-8.045, 4.514, -9.657], [-4.614, 4.44, -7.991], [-9.228, 1.762, -7.936], [-6.144, 1.788, -7.829], [-3.085, 1.788, -7.828], [-1.533, 4.434, -7.818], [-7.695, 4.434, -7.817], [-6.144, 3.568, -7.253], [-1.534, 0.893, -7.25], [-7.694, 0.894, -7.249], [-3.083, 3.568, -7.253], [-4.614, 0.87, -7.249], [-9.228, 3.526, -7.228], [-9.227, 3.537, -5.341], [-1.535, 0.894, -5.354], [-6.142, 3.559, -5.356], [-7.692, 0.894, -5.354], [-3.085, 3.56, -5.356], [-4.614, 0.874, -5.358], [-7.688, 4.44, -4.727], [-9.227, 1.771, -4.714], [-4.614, 4.439, -4.714], [-6.15, 1.776, -4.729], [-1.539, 4.44, -4.727], [-3.077, 1.776, -4.729], [-7.69, 4.44, -2.836], [-9.227, 1.776, -2.836], [-4.614, 4.44, -2.836], [-6.152, 1.776, -2.836], [-1.538, 4.44, -2.836], [-3.076, 1.776, -2.836], [-6.152, 5.327, -2.205], [-7.69, 2.664, -2.205], [-3.076, 5.327, -2.205], [-4.614, 2.664, -2.205], [0.0, 0.0, -2.205], [-1.538, 2.664, -2.205], [-6.152, 5.327, -0.312], [-7.69, 2.664, -0.312], [-3.076, 5.327, -0.312], [-4.614, 2.664, -0.312], [0.0, 0.0, -0.312], [-1.538, 2.664, -0.312], [-7.69, 4.44, 0.312], [-9.227, 1.776, 0.312], [-4.614, 4.44, 0.312], [-6.152, 1.776, 0.312], [-1.538, 4.44, 0.312], [-3.076, 1.776, 0.312], [-7.69, 4.44, 2.199], [-9.227, 1.776, 2.199], [-4.614, 4.44, 2.199], [-6.152, 1.776, 2.199], [-1.538, 4.44, 2.199], [-3.076, 1.776, 2.199], [-9.227, 3.552, 2.83], [-1.538, 0.888, 2.83], [-6.152, 3.552, 2.83], [-7.69, 0.888, 2.83], [-3.076, 3.552, 2.83], [-4.614, 0.888, 2.83], [-9.229, 3.553, 4.73], [-1.535, 0.891, 4.728], [-6.15, 3.553, 4.728], [-7.69, 0.884, 4.726], [-3.075, 3.553, 4.727], [-4.614, 0.892, 4.726], [-7.69, 4.434, 5.354], [-9.222, 1.778, 5.35], [-4.61, 4.444, 5.346], [-6.158, 1.777, 5.344], [-1.541, 4.444, 5.35], [-3.074, 1.775, 5.35], [-6.166, 1.776, 7.231], [-4.606, 4.447, 7.234], [-9.216, 1.782, 7.242], [-3.072, 1.775, 7.246], [-1.545, 4.451, 7.247], [-7.692, 4.431, 7.253], [-4.63, 2.664, 7.838], [-1.524, 2.673, 7.858], [-6.146, 5.331, 7.854], [-9.232, 5.336, 7.865], [-3.08, 5.333, 7.894], [-7.686, 2.657, 7.902], [-4.647, 2.654, 9.701], [-6.132, 5.324, 9.734], [-1.503, 2.678, 9.74], [-0.01, 5.332, 9.757], [-3.081, 5.339, 9.832], [-7.663, 2.639, 9.84], [-3.066, 1.856, 10.306], [-7.661, 4.472, 10.346], [-4.647, 4.391, 10.394], [-0.028, 1.756, 10.474], [-1.515, 4.424, 10.47], [-6.1, 1.72, 10.53], [-3.248, 0.127, 12.28], [-8.026, 2.863, 12.284], [-8.209, 0.191, 12.436], [-3.537, 2.81, 12.432], [-5.776, 1.451, 12.954], [-5.753, 4.236, 13.161], [-1.141, 1.54, 13.092], [-1.16, 4.149, 13.171], [-3.436, 1.498, 14.659], [-8.027, 1.509, 14.674], [-8.036, 4.132, 14.691], [-3.458, 4.205, 14.712], [-5.741, 2.787, 15.476], [-1.139, 2.79, 15.526], [-1.138, 0.148, 15.51], [-5.756, 0.14, 15.534], [-8.045, 2.805, 17.097], [-3.441, 2.801, 17.097], [-8.057, 0.148, 17.085], [-3.44, 0.146, 17.105], [-1.136, 1.429, 17.953], [-5.745, 1.431, 17.953], [-1.129, 4.093, 17.935], [-5.747, 4.09, 17.929], [-8.052, 4.108, 19.471], [-3.435, 4.103, 19.475], [-8.054, 1.448, 19.508], [-3.44, 1.445, 19.506], [-1.125, 2.736, 20.345], [-5.755, 2.734, 20.345], [-1.132, 0.072, 20.358], [-5.745, 0.069, 20.352]]}, "structure_relaxed_in_r2scan": {"lattice_angstrom": [[0.0, 5.327, 0.0], [-9.227, 0.0, 0.0], [-3.443, -0.763, 36.507]], "species": ["Mo", "Ir", "Mo", "Ir", "Mo", "Mo", "Ir", "Ir", "Ir", "Ir", "Mo", "Mo", "Mo", "Mo", "Ir", "Ir", "Si", "Si", "Si", "Si", "Si", "Si", "C", "C", "C", "C", "C", "C", "Si", "Si", "Si", "Si", "Si", "Si", "C", "C", "C", "C", "C", "C", "Si", "Si", "Si", "Si", "Si", "Si", "C", "C", "C", "C", "C", "C", "Si", "Si", "Si", "Si", "Si", "Si", "C", "C", "C", "C", "C", "C", "Si", "Si", "Si", "Si", "Si", "Si", "C", "C", "C", "C", "C", "C", "Si", "Si", "Si", "Si", "Si", "Si", "C", "C", "C", "C", "C", "C", "Si", "Si", "Si", "Si", "Si", "Si", "C", "C", "C", "C", "C", "C", "Si", "Si", "Si", "Si", "Si", "Si", "C", "C", "C", "C", "C", "C", "Si", "Si", "Si", "Si", "Si", "Si", "Mo", "Ir", "Ir", "Ir", "Ir", "Mo", "Ir", "Mo", "Mo", "Mo", "Ir", "Ir", "Ir", "Ir", "Mo", "Mo", "Mo", "Mo", "Ir", "Ir", "Mo", "Mo", "Ir", "Ir", "Mo", "Mo", "Ir", "Ir", "Mo", "Mo", "Ir", "Ir"], "cartesian_positions_angstrom": [[-4.609, 0.841, -14.627], [-0.003, 3.5, -14.653], [-9.224, 0.839, -14.577], [-4.618, 3.492, -14.608], [-6.888, 4.799, -13.739], [-2.346, 4.798, -13.733], [-6.907, 2.133, -13.745], [-2.322, 2.132, -13.748], [0.0, 4.725, -12.29], [-4.614, 4.85, -12.243], [-4.611, 2.063, -12.294], [-0.001, 2.188, -12.269], [-7.126, 0.773, -11.433], [-2.106, 0.769, -11.433], [-6.745, 3.437, -11.26], [-2.482, 3.434, -11.261], [-4.613, 4.121, -9.973], [-9.229, 1.276, -9.847], [-5.851, 1.835, -9.674], [-3.378, 1.834, -9.674], [-1.223, 4.518, -9.652], [-8.006, 4.519, -9.653], [-4.613, 4.444, -7.997], [-9.227, 1.764, -7.94], [-6.144, 1.791, -7.825], [-3.083, 1.791, -7.826], [-1.533, 4.438, -7.81], [-7.694, 4.438, -7.811], [-6.14, 3.568, -7.257], [-1.535, 0.897, -7.244], [-7.692, 0.897, -7.244], [-3.087, 3.568, -7.256], [-4.613, 0.879, -7.244], [-9.227, 3.53, -7.227], [-9.227, 3.539, -5.337], [-1.534, 0.896, -5.347], [-6.14, 3.563, -5.355], [-7.694, 0.896, -5.348], [-3.088, 3.562, -5.354], [-4.614, 0.875, -5.35], [-7.688, 4.441, -4.729], [-9.227, 1.775, -4.714], [-4.614, 4.441, -4.715], [-6.15, 1.78, -4.731], [-1.54, 4.441, -4.729], [-3.077, 1.779, -4.731], [-7.69, 4.44, -2.836], [-9.227, 1.776, -2.836], [-4.614, 4.44, -2.836], [-6.152, 1.776, -2.836], [-1.538, 4.44, -2.836], [-3.076, 1.776, -2.836], [-6.152, 5.327, -2.205], [-7.69, 2.664, -2.205], [-3.076, 5.327, -2.205], [-4.614, 2.664, -2.205], [0.0, 0.0, -2.205], [-1.538, 2.664, -2.205], [-6.152, 5.327, -0.312], [-7.69, 2.664, -0.312], [-3.076, 5.327, -0.312], [-4.614, 2.664, -0.312], [0.0, 0.0, -0.312], [-1.538, 2.664, -0.312], [-7.69, 4.44, 0.312], [-9.227, 1.776, 0.312], [-4.614, 4.44, 0.312], [-6.152, 1.776, 0.312], [-1.538, 4.44, 0.312], [-3.076, 1.776, 0.312], [-7.69, 4.44, 2.199], [-9.227, 1.776, 2.199], [-4.614, 4.44, 2.199], [-6.152, 1.776, 2.199], [-1.538, 4.44, 2.199], [-3.076, 1.776, 2.199], [-9.227, 3.552, 2.83], [-1.538, 0.888, 2.83], [-6.152, 3.552, 2.83], [-7.69, 0.888, 2.83], [-3.076, 3.552, 2.83], [-4.614, 0.888, 2.83], [-9.23, 3.554, 4.728], [-1.536, 0.891, 4.725], [-6.15, 3.554, 4.728], [-7.69, 0.884, 4.723], [-3.076, 3.553, 4.725], [-4.614, 0.892, 4.724], [-7.69, 4.436, 5.355], [-9.221, 1.778, 5.348], [-4.609, 4.446, 5.347], [-6.158, 1.777, 5.346], [-1.543, 4.446, 5.35], [-3.074, 1.775, 5.349], [-6.163, 1.776, 7.235], [-4.607, 4.448, 7.235], [-9.215, 1.781, 7.236], [-3.071, 1.777, 7.241], [-1.547, 4.454, 7.245], [-7.691, 4.435, 7.251], [-4.624, 2.666, 7.837], [-1.521, 2.674, 7.851], [-6.147, 5.327, 7.866], [-9.231, 5.336, 7.865], [-3.082, 5.337, 7.897], [-7.687, 2.661, 7.9], [-4.64, 2.649, 9.702], [-6.135, 5.31, 9.745], [-1.5, 2.682, 9.72], [-0.02, 5.333, 9.751], [-3.081, 5.35, 9.847], [-7.653, 2.645, 9.836], [-3.048, 1.882, 10.327], [-7.674, 4.484, 10.384], [-4.649, 4.379, 10.402], [-0.031, 1.764, 10.455], [-1.508, 4.414, 10.471], [-6.096, 1.713, 10.518], [-3.178, 0.123, 12.276], [-8.007, 2.848, 12.299], [-8.258, 0.188, 12.475], [-3.623, 2.824, 12.416], [-5.795, 1.4, 12.97], [-5.764, 4.212, 13.192], [-1.133, 1.526, 13.116], [-1.194, 4.115, 13.156], [-3.409, 1.486, 14.64], [-7.959, 1.5, 14.691], [-8.047, 4.133, 14.681], [-3.469, 4.185, 14.702], [-5.729, 2.781, 15.509], [-1.117, 2.78, 15.557], [-1.184, 0.142, 15.53], [-5.775, 0.135, 15.558], [-8.041, 2.804, 17.103], [-3.423, 2.799, 17.094], [-8.06, 0.143, 17.072], [-3.436, 0.144, 17.083], [-1.155, 1.419, 17.948], [-5.761, 1.419, 17.96], [-1.122, 4.077, 17.946], [-5.744, 4.075, 17.932], [-8.043, 4.106, 19.455], [-3.432, 4.102, 19.47], [-8.06, 1.447, 19.482], [-3.448, 1.445, 19.478], [-1.145, 2.724, 20.34], [-5.75, 2.723, 20.334], [-1.139, 0.061, 20.352], [-5.744, 0.06, 20.345]]}}, {"contact_face": "(101)", "contact_strains_percent": [-3.5, -6.0], "area_angstrom2": 32.8, "formula": "C34Ir20Mo16Si40", "electron_barrier_eV": 1.92, "hole_barrier_eV": 1.21, "interface_energy_J_per_m2": 1.53, "rough_electron_barrier_at_the_opposite_face_eV": 1.27, "k_mesh": [6, 4, 1], "largest_force_eV_per_angstrom": 0.118, "relaxation_settled": true, "thickest_mixed_layer_angstrom": 0.0, "contact_atoms": 36, "contact_atoms_over_3.6_angstrom_from_the_semiconductors": 24, "structure_from_the_learned_potential": {"lattice_angstrom": [[0.0, 5.327, 0.0], [-6.152, 0.0, 0.0], [-2.313, 0.884, 40.293]], "species": ["Mo", "Mo", "Mo", "Mo", "Ir", "Ir", "Ir", "Ir", "Si", "Si", "Si", "Si", "C", "C", "C", "C", "Si", "Si", "Si", "Si", "C", "C", "C", "C", "Si", "Si", "Si", "Si", "C", "C", "C", "C", "Si", "Si", "Si", "Si", "C", "C", "C", "C", "Si", "Si", "Si", "Si", "C", "C", "C", "C", "Si", "Si", "Si", "Si", "C", "C", "C", "C", "Si", "Si", "Si", "Si", "C", "C", "C", "C", "Si", "Si", "Si", "Si", "C", "C", "C", "C", "Si", "Si", "Si", "Si", "C", "C", "Si", "Si", "Si", "Si", "Ir", "Ir", "Ir", "Ir", "Mo", "Mo", "Mo", "Mo", "Ir", "Ir", "Ir", "Ir", "Mo", "Mo", "Mo", "Mo", "Ir", "Ir", "Ir", "Ir", "Mo", "Mo", "Mo", "Mo", "Ir", "Ir", "Ir", "Ir"], "cartesian_positions_angstrom": [[-5.899, 5.325, -15.908], [-5.896, 2.658, -15.829], [-3.324, 2.66, -15.514], [-3.339, 5.321, -15.506], [-1.438, 3.994, -14.056], [-1.464, 1.303, -13.98], [-4.868, 4.013, -13.754], [-4.872, 1.319, -13.751], [-3.125, 0.003, -12.54], [-0.14, 5.324, -12.361], [-1.895, 2.689, -12.166], [-4.194, 2.671, -12.018], [-3.081, 0.002, -10.521], [-0.035, 0.004, -10.453], [-1.508, 2.659, -10.344], [-4.604, 2.655, -10.25], [-4.622, 4.463, -9.798], [-1.556, 4.449, -9.794], [-6.148, 1.765, -9.752], [-3.052, 1.75, -9.726], [-4.616, 4.457, -7.9], [-1.548, 4.446, -7.9], [-0.002, 1.763, -7.868], [-3.066, 1.756, -7.854], [-6.155, 3.553, -7.259], [-3.081, 3.552, -7.254], [-4.614, 0.887, -7.228], [-1.532, 0.88, -7.224], [-6.152, 3.553, -5.363], [-1.536, 0.884, -5.342], [-3.077, 3.552, -5.36], [-4.613, 0.888, -5.345], [-4.615, 4.439, -4.724], [-6.151, 1.777, -4.721], [-1.538, 4.437, -4.722], [-3.075, 1.776, -4.721], [-4.614, 4.44, -2.836], [-6.152, 1.776, -2.836], [-1.538, 4.44, -2.836], [-3.076, 1.776, -2.836], [-3.076, 5.327, -2.205], [-4.614, 2.664, -2.205], [0.0, 0.0, -2.205], [-1.538, 2.664, -2.205], [-3.076, 5.327, -0.312], [-4.614, 2.664, -0.312], [0.0, 0.0, -0.312], [-1.538, 2.664, -0.312], [-4.614, 4.44, 0.312], [-6.152, 1.776, 0.312], [-1.538, 4.44, 0.312], [-3.076, 1.776, 0.312], [-4.614, 4.44, 2.199], [-6.152, 1.776, 2.199], [-1.538, 4.44, 2.199], [-3.076, 1.776, 2.199], [-6.152, 3.552, 2.83], [-1.538, 0.888, 2.83], [-3.076, 3.552, 2.83], [-4.614, 0.888, 2.83], [-6.151, 3.561, 4.735], [-1.538, 0.883, 4.718], [-3.076, 3.562, 4.734], [-4.612, 0.88, 4.716], [-4.614, 4.442, 5.383], [-6.149, 1.772, 5.321], [-1.538, 4.444, 5.38], [-3.078, 1.775, 5.322], [-6.146, 1.776, 7.17], [-3.082, 1.784, 7.175], [-1.537, 4.433, 7.316], [-4.613, 4.429, 7.32], [-1.533, 2.614, 7.84], [-3.077, 0.036, 7.893], [-4.62, 2.617, 7.876], [-6.149, 0.034, 7.91], [-1.513, 2.202, 9.654], [-4.636, 2.211, 9.721], [-3.067, 1.103, 10.078], [-0.004, 1.075, 10.119], [-1.453, 3.399, 11.054], [-4.689, 3.391, 11.174], [-3.028, 4.914, 12.045], [-0.056, 4.976, 12.102], [-2.976, 2.194, 12.463], [-0.165, 2.235, 12.795], [-4.462, 3.611, 14.094], [-4.472, 0.811, 14.138], [-1.857, 3.59, 14.402], [-1.863, 0.813, 14.426], [-6.122, 4.871, 15.824], [-6.146, 2.206, 15.713], [-3.493, 4.872, 16.299], [-3.477, 2.214, 16.209], [-1.57, 3.534, 17.524], [-1.571, 0.884, 17.524], [-5.184, 3.527, 17.948], [-5.183, 0.894, 17.951], [-3.273, 4.873, 19.178], [-3.267, 2.21, 19.184], [-0.652, 4.874, 19.71], [-0.656, 2.21, 19.721], [-4.882, 3.543, 20.953], [-4.884, 0.878, 20.963], [-2.356, 3.545, 21.377], [-2.354, 0.877, 21.377], [-0.438, 4.871, 22.624], [-0.437, 2.213, 22.622], [-3.954, 4.873, 23.156], [-3.956, 2.214, 23.15]]}, "structure_relaxed_in_r2scan": {"lattice_angstrom": [[0.0, 5.327, 0.0], [-6.152, 0.0, 0.0], [-2.321, 0.839, 40.252]], "species": ["Mo", "Mo", "Mo", "Mo", "Ir", "Ir", "Ir", "Ir", "Si", "Si", "Si", "Si", "C", "C", "C", "C", "Si", "Si", "Si", "Si", "C", "C", "C", "C", "Si", "Si", "Si", "Si", "C", "C", "C", "C", "Si", "Si", "Si", "Si", "C", "C", "C", "C", "Si", "Si", "Si", "Si", "C", "C", "C", "C", "Si", "Si", "Si", "Si", "C", "C", "C", "C", "Si", "Si", "Si", "Si", "C", "C", "C", "C", "Si", "Si", "Si", "Si", "C", "C", "C", "C", "Si", "Si", "Si", "Si", "C", "C", "Si", "Si", "Si", "Si", "Ir", "Ir", "Ir", "Ir", "Mo", "Mo", "Mo", "Mo", "Ir", "Ir", "Ir", "Ir", "Mo", "Mo", "Mo", "Mo", "Ir", "Ir", "Ir", "Ir", "Mo", "Mo", "Mo", "Mo", "Ir", "Ir", "Ir", "Ir"], "cartesian_positions_angstrom": [[-5.896, 5.329, -15.935], [-5.88, 2.677, -15.897], [-3.241, 2.675, -15.615], [-3.273, 5.332, -15.561], [-1.47, 4.018, -13.904], [-1.471, 1.325, -13.93], [-4.765, 4.02, -13.784], [-4.77, 1.325, -13.803], [-3.082, 0.015, -12.531], [-0.06, 5.342, -12.396], [-1.927, 2.655, -12.109], [-4.24, 2.656, -12.015], [-3.073, 0.016, -10.515], [-0.016, 0.014, -10.472], [-1.518, 2.667, -10.312], [-4.624, 2.662, -10.243], [-4.616, 4.469, -9.8], [-1.545, 4.462, -9.798], [-6.157, 1.768, -9.745], [-3.066, 1.761, -9.716], [-4.612, 4.461, -7.896], [-1.537, 4.457, -7.899], [-0.003, 1.758, -7.861], [-3.07, 1.763, -7.847], [-6.153, 3.55, -7.265], [-3.072, 3.558, -7.259], [-4.614, 0.889, -7.226], [-1.537, 0.885, -7.222], [-6.151, 3.552, -5.363], [-1.538, 0.887, -5.338], [-3.078, 3.555, -5.36], [-4.616, 0.887, -5.341], [-4.616, 4.441, -4.722], [-6.153, 1.777, -4.721], [-1.538, 4.441, -4.724], [-3.078, 1.778, -4.722], [-4.614, 4.44, -2.836], [-6.152, 1.776, -2.836], [-1.538, 4.44, -2.836], [-3.076, 1.776, -2.836], [-3.076, 5.327, -2.205], [-4.614, 2.664, -2.205], [0.0, 0.0, -2.205], [-1.538, 2.664, -2.205], [-3.076, 5.327, -0.312], [-4.614, 2.664, -0.312], [0.0, 0.0, -0.312], [-1.538, 2.664, -0.312], [-4.614, 4.44, 0.312], [-6.152, 1.776, 0.312], [-1.538, 4.44, 0.312], [-3.076, 1.776, 0.312], [-4.614, 4.44, 2.199], [-6.152, 1.776, 2.199], [-1.538, 4.44, 2.199], [-3.076, 1.776, 2.199], [-6.152, 3.552, 2.83], [-1.538, 0.888, 2.83], [-3.076, 3.552, 2.83], [-4.614, 0.888, 2.83], [-6.153, 3.555, 4.732], [-1.538, 0.882, 4.715], [-3.073, 3.558, 4.728], [-4.612, 0.873, 4.713], [-4.613, 4.435, 5.38], [-6.147, 1.77, 5.328], [-1.536, 4.444, 5.377], [-3.079, 1.775, 5.324], [-6.146, 1.782, 7.176], [-3.081, 1.789, 7.172], [-1.536, 4.433, 7.311], [-4.611, 4.432, 7.317], [-1.535, 2.62, 7.84], [-3.074, 0.04, 7.891], [-4.616, 2.625, 7.87], [-6.149, 0.036, 7.917], [-1.519, 2.201, 9.66], [-4.628, 2.209, 9.721], [-3.066, 1.082, 10.077], [-0.006, 1.081, 10.138], [-1.467, 3.382, 11.07], [-4.694, 3.373, 11.168], [-3.042, 4.875, 12.044], [-0.039, 4.928, 12.085], [-2.994, 2.141, 12.455], [-0.133, 2.188, 12.729], [-4.466, 3.579, 14.052], [-4.484, 0.788, 14.14], [-1.828, 3.539, 14.379], [-1.829, 0.816, 14.439], [-6.099, 4.839, 15.79], [-6.11, 2.182, 15.723], [-3.488, 4.837, 16.236], [-3.48, 2.182, 16.139], [-1.558, 3.496, 17.453], [-1.568, 0.861, 17.453], [-5.184, 3.506, 17.927], [-5.174, 0.852, 17.924], [-3.254, 4.84, 19.122], [-3.253, 2.182, 19.13], [-0.657, 4.844, 19.644], [-0.658, 2.177, 19.643], [-4.88, 3.512, 20.84], [-4.877, 0.846, 20.849], [-2.347, 3.511, 21.325], [-2.343, 0.849, 21.303], [-0.422, 4.843, 22.572], [-0.424, 2.179, 22.584], [-3.957, 4.847, 23.007], [-3.957, 2.175, 23.012]]}}], "notes_on_the_results": {"notes": ["the search could add or remove atoms at the chemical potentials given, as if from a reservoir, and the interface energy includes what that gained; had the two crystals been their only source, with pure elements left over, the same cells would give 2.23 J/m², or less if those elements reacted in turn"]}, "run_times": ["structure search with the learned potential PET-MAD, 5 runs (79 to 150 atoms): 486 to 1,235 s each on 16 vCPUs (AMD EPYC).", "r²SCAN relaxation in our DFT code, 4 runs (79 to 150 atoms): 120 to 236 s each on 16 vCPUs (AMD EPYC, Intel Xeon).", "r²SCAN single point in our DFT code (79 atoms): 479 s on 16 vCPUs (AMD EPYC).", "r²SCAN single point in our DFT code, 3 runs (79 to 150 atoms): 106 to 307 s each on 16 vCPUs (Intel Xeon)."]}